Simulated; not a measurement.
{"reaction": "[Co(H₂O)₆]³⁺ + C₆H₅O₇³⁻ ⇌ [Co(C₆H₅O₇)(H₂O)₃] + 3 H₂O", "what": "Binding of C₆H₅O₇³⁻, to give Co(III) with 1 × citrate, at a net charge of 0", "ligand": {"name": "citrate", "as_a_neutral_molecule": "C₆H₈O₇", "SMILES_without_its_movable_protons,_and_with_its_donors_numbered": "[O-:1]C(CC([O-:4])=[O:5])(CC([O-:6])=[O:7])C([O-:2])=[O:3]"}, "about": "An equilibrium in water at 25 °C and infinite dilution, of the sort that decides what wet etches, cleans and polishes dissolve and keep in solution. A complex here has one central atom, and is given in its lowest form found, with whatever number of bound waters that has. Ions and ligands are crossed to fill series, so many of these species would really precipitate, polymerise or react further, or form too slowly to be seen, and none of that is considered.", "series": ["Binding of C₆H₅O₇³⁻, to give M(III) with 1 × citrate, at a net charge of 0", "Binding of L, with a charge of −3, to give Co(III) with 1 × L, at a net charge of 0", "Binding of C₆H₅O₇³⁻, to give Co(III) with n × citrate, at a net charge of +3 − 3n"], "method": {"solvent": "There are two models of the water, both inside a continuum. The fuller one gives each solute 12 explicit outer waters, beyond any that are bound to its centre. The other has no outer waters. The continuum has no hydrogen bonds, and hydrates small or highly charged ions too weakly, so without outer waters a reaction that neutralises charge is often too favourable by many powers of ten.", "structures": "The learned potential OrbMol-v2, with a cheap continuum and corrections from DFT, searched the number of bound waters, the donors, the protons' places, the shape and the conformation. The lowest forms were then relaxed in B3LYP-D4 by PySCF, in C-PCM water with SMD's radii, with def2-SVP on H to F, def2-TZVP on heavier atoms (less the main groups' f functions), and diffuse functions on N, chalcogens and halogens. They were ranked by their free energy in ωB97M-V, the main method, less 8 kJ/mol for each bound water, which is our estimate of its gain from outer waters. The lowest was given outer waters, as were any close second and any likely form with one or two more bound waters, which may last only among outer ones. The lowest of those was then taken, by that method and the potential's vibrations, or by DFT's own where those were in doubt. It's used in every method. The model with no outer waters uses the form from which that cluster was begun, which needn't be its own lowest. Except under its clusters, a species is described below as it is with no outer waters.", "outer_waters": "The learned potential searched about 250 arrangements of the outer waters on that form, and B3LYP-D4 relaxed the whole of the likeliest cluster in which the solute keeps its protons and ligands. Its vibrations are from one-sided differences of DFT's forces, less the potential's estimate of their anharmonic error. A solute X has the chemical potential of X(H₂O)₁₂, less that of (H₂O)₁₂ at a twelfth of the liquid's concentration. One minimum so stands for the liquid's many arrangements. Bound waters may come off as it relaxes, which leaves more than 12 outer ones, and those further ones are subtracted at water's own chemical potential. The solute's conformation isn't searched again among the waters, so it may keep an inner hydrogen bond that they would really open. A free ligand, or an ion with only water's ligands, usually has the mean of two or three independent searches. Any CCSD(T) value with outer waters is ωB97M-V's, plus what CCSD(T) changes in the reaction without them, in which each proton is for this counted as H₃O⁺ less H₂O. There is none if a species has another form among the waters.", "free_energies": "All methods share the terms for nuclear motion: a rigid rotor with B3LYP-D4's unscaled harmonic vibrations, from differences of its forces, with Grimme's free-rotor entropy for modes under about 100 cm⁻¹. Small imaginary wavenumbers, which waters' nearly free turns often give, count as real. The terms include the spin's multiplicity and the symmetry number, which for a complex and its clusters is that of its donors on the nearest ideal polyhedron, halved if it's chiral and its ligand isn't. A linear complex has the whole molecule's, if that is larger. Other forms, conformers and orbital degeneracy aren't counted. Solutes are at 1 mol/L, and water is the pure liquid.", "stand_ins": "So it searched again, with a closed-shell element standing in for the centre, for the forms of [Co(C₆H₅O₇)(H₂O)₃]. DFT relaxed both results with the real element, and the second was taken if it was clearly lower or a new form.", "energies": "Final energies are single points by PySCF, in the def2-TZVPD basis with density fitting, in SMD's continuum of water at 25 °C, with SMD18's radii for Br and I and at least 2 Å for each metal. Elements past Kr have def2's scalar-relativistic core potentials, and there is no other relativity, no spin–orbit coupling and no counterpoise correction. The second continuum is C-PCM, with 1.2 times the van der Waals radii (1.32 Å for H, and at least 2.4 Å for metals) and no surface tensions. The values in a vacuum are on the same structures. There most ions with two or more negative charges don't bind their last electrons, which only the basis holds in.", "water": "With outer waters, a water molecule's chemical potential is the step from (H₂O)₁₂ to (H₂O)₁₃, by the means of about 16 searches of each. Without them, it's that of one molecule in the continuum, at 55.34 mol/L.", "properties": "Charges, spins and Wiberg's bond orders are of ωB97M-V's orbitals in SMD, in intrinsic atomic orbitals that are built on the free atoms' Hartree–Fock orbitals. The frontier levels are that calculation's too, where the lowest empty one is often a diffuse state, and the dipole is about the centre of mass.", "tests": "Of 464 species that were searched again with twice the starts, 13 came out over 14 kJ/mol lower with outer waters, which is 2.5 powers of ten in a constant, and 13 as much higher. The largest fall was 25 kJ/mol. Of 925 searches of outer waters on ions that had several, 1 ended over 25 kJ/mol above their middle one, or the lower of two. Such a stray is left out, but wouldn't be noticed in a complex with a ligand, which nearly always has only one. In 189 reactions with no outer waters, ωB97M-V/def2-QZVPPD was 2.9 kJ/mol from the main method on average (4.2% of their free energies' mean size). In 189 reactions with no outer waters, ωB97M-V by Psi4 was 0.9 kJ/mol from the main method on average (1.3% of their free energies' mean size).", "runs": "The runs below include those on rival forms, whose warnings needn't apply to the forms that are used."}, "results": [{"model": "with 12 outer waters", "equation": "[Co(H₂O)₆]³⁺ + C₆H₅O₇³⁻ ⇌ [Co(C₆H₅O₇)(H₂O)₃] + 3 H₂O", "known_error": "Against 553 binding constants that were measured, or follow from measured constants, ωB97M-V's values with 12 outer waters were 2.5 powers of ten off on average (50% of their mean size), with a mean error of +1.8. The other methods' average misses were: PBE0-D3(BJ) 3.3, r²SCAN-D4 2.9, CCSD(T) 2.5 (on 131). Between like-charged cases that differ only in the ion or the ligand, the 2741 changes were off by 67% of their measured mean size, and 92% of the 1754 of a power of ten or more had the right sign. Within one oxidation state, the 2708 changes were off by 67% of their measured mean size, and 92% of the 1736 of a power of ten or more had the right sign. The check of ωB97M-V, whose marks were 2 powers of ten, 50% and 85%, was missed. For the 80 with a ligand that we class, like this one, as binding by three or more donors, the mean error was +6.2, with a standard deviation of 4.0. For the 7 with this case's charges, the mean error was +5.8, with a standard deviation of 2.9. For the 2 with this ion, the mean error was +4.0. For the 14 with this ligand, the mean error was +4.2, with a standard deviation of 1.5.", "scatter": "Independent searches of one solute's outer waters scatter by about 6 kJ/mol, which here is a standard deviation of about 1.3 in the value.", "log₁₀ K of binding": {"ωB97M-V": 22.2, "PBE0-D3(BJ)": 25.5, "r²SCAN-D4": 26.1}, "agreement": "The 3 methods agree in sign, and span 3.9, or 18% of ωB97M-V's value. They share the structures and the model of the water, whose errors aren't in that spread."}, {"model": "with no outer waters", "equation": "[Co(H₂O)₆]³⁺ + C₆H₅O₇³⁻ ⇌ [Co(C₆H₅O₇)(H₂O)₃] + 3 H₂O", "known_error": "Against 553 binding constants that were measured, or follow from measured constants, ωB97M-V's values with no outer waters were 9.3 powers of ten off on average (185% of their mean size), with a mean error of +9.3. The other methods' average misses were: PBE0-D3(BJ) 10.0, r²SCAN-D4 10.1, LC-ωPBE-D3(BJ) 10.4, CCSD(T) 9.1 (on 188). Between like-charged cases that differ only in the ion or the ligand, the 2741 changes were off by 121% of their measured mean size, and 93% of the 1754 of a power of ten or more had the right sign. Within one oxidation state, the 2708 changes were off by 120% of their measured mean size, and 93% of the 1736 of a power of ten or more had the right sign. The check of ωB97M-V, whose marks were 2 powers of ten, 50% and 85%, was missed. For the 80 with a ligand that we class, like this one, as binding by three or more donors, the mean error was +16.8, with a standard deviation of 9.9. For the 7 with this case's charges, the mean error was +27.5, with a standard deviation of 6.1. For the 2 with this ion, the mean error was +27.5. For the 14 with this ligand, the mean error was +14.1, with a standard deviation of 5.5.", "log₁₀ K of binding": {"ωB97M-V": 45.7, "PBE0-D3(BJ)": 47.8, "r²SCAN-D4": 48.8, "LC-ωPBE-D3(BJ)": 48.1}, "agreement": "The 4 methods agree in sign, and span 3.1, or 7% of ωB97M-V's value. They share the structures and the model of the water, whose errors aren't in that spread.", "in_another_continuum": {"ωB97M-V in C-PCM": 68.0}}], "free_energy's_parts_kJ_per_mol": {"ωB97M-V energy in a vacuum": -3589.9, "ωB97M-V SMD solvation": 3380.4, "B3LYP-D4 nuclear motion, with spin and symmetry": -51.0, "total with no outer waters": -260.6, "ωB97M-V change to the model with outer waters": 134.0, "total with 12 outer waters": -126.6}, "species": [{"species": "[Co(H₂O)₆]³⁺", "spin": "singlet", "spins_tried": ["singlet", "quintet"], "coordination_number": 6, "shape": "octahedral", "bonds_to_the_centre": [{"donor": "H₂O", "B3LYP-D4_lengths_Å": [1.91, 1.91, 1.911, 1.911, 1.911, 1.911], "ωB97M-V_bond_orders": [0.37, 0.37, 0.37, 0.37, 0.37, 0.36]}], "ωB97M-V_charges_e": {"Co": 1.54, "H₂O, on average": 0.24}, "most_positive_proton": {"on": "O", "ωB97M-V_charge_e": 0.46, "B3LYP-D4_bond_length_Å": 0.976}, "ωB97M-V_levels_eV": {"highest filled": -13.419, "lowest empty": -1.628}, "ωB97M-V_dipole_D": 0.04, "ωB97M-V_SMD_solvation_energy_kJ_per_mol": -2060.3, "B3LYP-D4_zero_point_energy_kJ_per_mol": 414.8, "B3LYP-D4_symmetric_stretch_of_the_bonds_to_the_centre_cm⁻¹": 479, "symmetry_number": 24, "searched": {"relaxations by the learned potential": 660, "constitutions ranked by DFT": 13, "forms that DFT began to relax": 17}, "other_forms": [{"form": "[Co(H₂O)₆]³⁺", "spin": "quintet", "shape": "octahedral", "donors": {"H₂O": 6}, "free_energy_above_it_with_no_outer_waters_kJ_per_mol": {"ωB97M-V": 48.0, "PBE0-D3(BJ)": 7.3, "r²SCAN-D4": 40.2, "LC-ωPBE-D3(BJ)": 44.9}}], "its_clusters_with_outer_waters": [{"hydrogen_bonds_given_to_the_outer_waters": 12, "hydrogen_bonds_taken_from_them": 1, "ωB97M-V_charge_on_them_e": 1.0, "B3LYP-D4_bonds_to_the_centre_Å": {"H₂O": [1.903, 1.908, 1.917, 1.922, 1.932, 1.935]}, "ωB97M-V_chemical_potential_less_that_with_no_outer_waters_kJ_per_mol": -106.9}, {"hydrogen_bonds_given_to_the_outer_waters": 12, "hydrogen_bonds_taken_from_them": 2, "ωB97M-V_charge_on_them_e": 1.0, "B3LYP-D4_bonds_to_the_centre_Å": {"H₂O": [1.906, 1.911, 1.916, 1.928, 1.935, 1.939]}, "ωB97M-V_chemical_potential_less_that_with_no_outer_waters_kJ_per_mol": -105.2}, {"hydrogen_bonds_given_to_the_outer_waters": 12, "hydrogen_bonds_taken_from_them": 0, "ωB97M-V_charge_on_them_e": 1.06, "B3LYP-D4_bonds_to_the_centre_Å": {"H₂O": [1.906, 1.91, 1.916, 1.918, 1.925, 1.927]}, "ωB97M-V_chemical_potential_less_that_with_no_outer_waters_kJ_per_mol": -120.7}]}, {"species": "C₆H₅O₇³⁻", "spin": "singlet", "the_ligands'_movable_protons_are_on": {"alcohol O": 1}, "most_positive_proton": {"on": "O", "ωB97M-V_charge_e": 0.385, "B3LYP-D4_bond_length_Å": 0.98}, "ωB97M-V_most_negative_donor's_charge_e": -0.79, "ωB97M-V_levels_eV": {"highest filled": -9.117, "lowest empty": 1.081}, "ωB97M-V_dipole_D": 4.81, "ωB97M-V_SMD_solvation_energy_kJ_per_mol": -1658.4, "B3LYP-D4_zero_point_energy_kJ_per_mol": 300.8, "symmetry_number": 1, "searched": {"relaxations by the learned potential": 264, "constitutions ranked by DFT": 3, "forms that DFT began to relax": 4}, "its_clusters_with_outer_waters": [{"hydrogen_bonds_given_to_the_outer_waters": 0, "hydrogen_bonds_taken_from_them": 10, "ωB97M-V_charge_on_them_e": -0.82, "ωB97M-V_chemical_potential_less_that_with_no_outer_waters_kJ_per_mol": -39.9}, {"hydrogen_bonds_given_to_the_outer_waters": 0, "hydrogen_bonds_taken_from_them": 12, "ωB97M-V_charge_on_them_e": -0.9, "ωB97M-V_chemical_potential_less_that_with_no_outer_waters_kJ_per_mol": -43.4}, {"hydrogen_bonds_given_to_the_outer_waters": 0, "hydrogen_bonds_taken_from_them": 12, "ωB97M-V_charge_on_them_e": -0.86, "ωB97M-V_chemical_potential_less_that_with_no_outer_waters_kJ_per_mol": -43.7}]}, {"species": "[Co(C₆H₅O₇)(H₂O)₃]", "spin": "singlet", "spins_tried": ["singlet", "quintet"], "coordination_number": 6, "shape": "octahedral", "opposite_each_other": ["H₂O and alcohol O of C₆H₅O₇", "H₂O and carboxyl O (like atom 2) of C₆H₅O₇", "H₂O and carboxyl O (like atom 4) of C₆H₅O₇"], "bonds_to_the_centre": [{"donor": "alcohol O of C₆H₅O₇", "B3LYP-D4_lengths_Å": [1.842], "ωB97M-V_bond_orders": [0.53]}, {"donor": "carboxyl O (like atom 2) of C₆H₅O₇", "B3LYP-D4_lengths_Å": [1.869], "ωB97M-V_bond_orders": [0.45]}, {"donor": "carboxyl O (like atom 4) of C₆H₅O₇", "B3LYP-D4_lengths_Å": [1.874], "ωB97M-V_bond_orders": [0.44]}, {"donor": "H₂O", "B3LYP-D4_lengths_Å": [1.965, 1.967, 1.985], "ωB97M-V_bond_orders": [0.27, 0.28, 0.24]}], "ωB97M-V_charges_e": {"Co": 1.45, "C₆H₅O₇": -1.97, "H₂O, on average": 0.17}, "the_ligands'_movable_protons_are_on": {"carboxyl O (like atom 4)": 1}, "most_positive_proton": {"on": "O", "ωB97M-V_charge_e": 0.446, "B3LYP-D4_bond_length_Å": 0.973}, "ωB97M-V_levels_eV": {"highest filled": -9.807, "lowest empty": -0.098}, "ωB97M-V_dipole_D": 18.82, "ωB97M-V_SMD_solvation_energy_kJ_per_mol": -246.1, "B3LYP-D4_zero_point_energy_kJ_per_mol": 519.6, "symmetry_number": 0.5, "searched": {"relaxations by the learned potential": 868, "constitutions ranked by DFT": 96, "forms that DFT began to relax": 25}, "B3LYP-D4_harmonic_wavenumbers_cm⁻¹": "60 71 72 78 84 111 147 166 179 189 196 204 209 225 254 265 289 299 325 338 362 378 414 424 448 457 468 527 554 574 596 610 623 626 654 686 736 745 762 768 769 827 867 904 907 940 961 1038 1071 1104 1170 1201 1264 1296 1321 1341 1362 1375 1391 1401 1509 1581 1589 1624 1640 1694 1750 2869 3059 3061 3121 3153 3716 3720 3726 3788 3791 3796", "B3LYP-D4_atoms_Å": "Co 0.000 0.000 0.000; O -0.326 -0.369 -1.775; C -0.333 0.873 -2.464; C 1.111 1.321 -2.723; C 2.033 1.326 -1.512; O 1.652 0.793 -0.391; O 3.162 1.819 -1.618; C -1.092 0.710 -3.790; C -2.482 0.115 -3.660; O -3.407 0.414 -4.399; O -2.638 -0.802 -2.713; C -1.019 1.906 -1.539; O -0.921 1.602 -0.278; O -1.576 2.921 -1.947; H 1.561 0.622 -3.447; H 1.142 2.321 -3.182; H -0.517 0.019 -4.430; H -1.161 1.670 -4.315; O 0.252 0.436 1.920; O 0.951 -1.690 0.314; O -1.657 -0.929 0.507; H -1.769 -0.862 -2.191; H 0.261 1.397 2.071; H 1.099 0.109 2.269; H 1.821 -1.681 -0.122; H 0.480 -2.459 -0.053; H -1.844 -0.825 1.456; H -2.435 -0.568 0.045", "its_clusters_with_outer_waters": [{"hydrogen_bonds_given_to_the_outer_waters": 6, "hydrogen_bonds_taken_from_them": 6, "ωB97M-V_charge_on_them_e": 0.18, "B3LYP-D4_bonds_to_the_centre_Å": {"alcohol O of C₆H₅O₇": [1.866], "carboxyl O (like atom 2) of C₆H₅O₇": [1.88], "carboxyl O (like atom 4) of C₆H₅O₇": [1.885], "H₂O": [1.926, 1.954, 1.956]}, "ωB97M-V_chemical_potential_less_that_with_no_outer_waters_kJ_per_mol": -46.3}], "the_first_cluster's_B3LYP-D4_atoms_Å": "Co 0.000 0.000 0.000; O -0.017 -0.688 -1.735; C 0.169 0.412 -2.620; C 1.662 0.759 -2.704; C 2.364 0.905 -1.360; O 1.732 0.694 -0.261; O 3.567 1.226 -1.337; C -0.399 0.029 -3.996; C -1.859 -0.380 -3.943; O -2.671 -0.092 -4.809; O -2.220 -1.102 -2.889; C -0.611 1.607 -2.025; O -0.786 1.534 -0.750; O -1.037 2.538 -2.715; H 2.181 -0.047 -3.247; H 1.822 1.685 -3.276; H 0.169 -0.837 -4.373; H -0.284 0.852 -4.711; O 0.025 0.900 1.737; O 0.789 -1.612 0.774; O -1.733 -0.774 0.327; H -1.428 -1.144 -2.245; H -0.879 1.036 2.153; H 0.662 0.497 2.369; H 1.445 -1.335 1.467; H 1.284 -2.107 0.068; H -1.776 -1.216 1.226; H -2.463 -0.097 0.289; O 4.382 0.718 1.332; H 4.111 0.952 0.411; H 4.728 1.540 1.709; O -3.701 2.839 -1.727; H -4.167 2.305 -2.414; H -2.776 2.886 -2.046; O 2.248 -0.388 2.656; H 2.558 -0.799 3.476; H 3.041 0.035 2.232; O -5.000 1.135 -3.524; H -5.136 0.419 -2.866; H -4.294 0.775 -4.095; O -1.756 -2.051 2.653; H -1.994 -1.461 3.412; H -0.818 -2.263 2.780; O -4.815 -0.920 -1.615; H -5.334 -1.737 -1.562; H -3.961 -1.172 -2.019; O -1.847 4.208 2.416; H -0.922 4.106 2.079; H -1.762 4.677 3.259; O -2.535 -0.289 4.596; H -2.512 0.480 3.977; H -1.854 -0.101 5.260; O -2.390 1.549 2.595; H -2.995 1.338 1.852; H -2.281 2.535 2.590; O 1.822 -2.635 -1.478; H 1.486 -3.508 -1.728; H 1.156 -1.986 -1.816; O -3.820 0.914 0.235; H -4.354 0.245 -0.245; H -3.716 1.651 -0.421; O 0.640 3.631 1.377; H 1.384 3.857 1.956; H 0.545 2.657 1.456"}], "run_times": ["a search by a learned potential (OrbMol-v2, with a cheap continuum), with single points by B3LYP-D4 in C-PCM water in PySCF, 4 runs (3 to 22 atoms): 18 to 264 s each on 8 vCPUs (AMD EPYC, Intel Xeon).", "relaxation of the likeliest forms by B3LYP-D4 in C-PCM water, in PySCF, 4 runs (18 to 22 atoms): 275 to 1,758 s each on 8 vCPUs (AMD EPYC).", "a search by a learned potential (OrbMol-v2, with a cheap continuum), with single points and forces by B3LYP-D4 in C-PCM water in PySCF, 2 runs (19 to 22 atoms): 164 to 207 s each on 8 vCPUs (AMD EPYC, Intel Xeon).", "relaxation of the likeliest forms by B3LYP-D4 in C-PCM water, in PySCF (3 atoms): 17 s on 4 vCPUs (AMD EPYC).", "vibrations by B3LYP-D4 in C-PCM water, in PySCF (3 atoms): 5 s on 4 vCPUs (AMD EPYC).", "def2-TZVPD single points in PySCF, in four functionals in SMD water, and in ωB97M-V also in C-PCM and a vacuum, 14 runs (3 to 22 atoms): 11 to 911 s each on 4 vCPUs (AMD EPYC, Intel Xeon).", "vibrations by B3LYP-D4 in C-PCM water, in PySCF, 4 runs (18 to 28 atoms): 273 to 1,400 s each on 16 vCPUs (AMD EPYC).", "a search of outer waters by a learned potential (OrbMol-v2, with a cheap continuum), 7 runs (54 to 64 atoms): 929 to 1,425 s each on 32 vCPUs (AMD EPYC, Intel Xeon).", "relaxation with outer waters by B3LYP-D4 in C-PCM water, in PySCF, 6 runs (54 to 55 atoms): 632 to 1,268 s each on 16 vCPUs (AMD EPYC, Intel Xeon).", "vibrations with outer waters by B3LYP-D4 in C-PCM water, in PySCF, 16 runs (54 to 64 atoms): 1,976 to 5,846 s each on 32 vCPUs (AMD EPYC, Intel Xeon).", "def2-TZVPD single points in PySCF, in three functionals in SMD water, 3 runs (55 atoms): 1,227 to 1,646 s each on 16 vCPUs (AMD EPYC).", "a search by a learned potential (OrbMol-v2, with a cheap continuum), with single points by B3LYP-D4 in C-PCM water in PySCF (18 atoms): 146 s on 16 vCPUs (Intel Xeon).", "def2-TZVPD single points in PySCF, in three functionals in SMD water, 3 runs (54 atoms): 712 to 815 s each on 32 vCPUs (AMD EPYC).", "a search by a learned potential (OrbMol-v2, with a cheap continuum), with single points and forces by B3LYP-D4 in C-PCM water in PySCF (34 atoms): 1,902 s on 16 vCPUs (Intel Xeon).", "relaxation of the likeliest forms by B3LYP-D4 in C-PCM water, in PySCF, 3 runs (31 atoms): 1,278 to 3,657 s each on 16 vCPUs (AMD EPYC).", "a search by a learned potential (OrbMol-v2, with a cheap continuum and a closed-shell stand-in for the centre), with single points and forces by B3LYP-D4 in C-PCM water in PySCF (34 atoms): 2,032 s on 16 vCPUs (AMD EPYC).", "a search by a learned potential, with no result as it passed its time limit: 5,404 s on 16 vCPUs (AMD EPYC).", "a search by a learned potential (OrbMol-v2, with a cheap continuum), with single points and forces by B3LYP-D4 in C-PCM water in PySCF (34 atoms): 3,641 s on 32 vCPUs (AMD EPYC).", "def2-TZVPD single points in PySCF, in four functionals in SMD water, and in ωB97M-V also in C-PCM and a vacuum, 6 runs (25 to 31 atoms): 1,230 to 2,313 s each on 8 vCPUs (AMD EPYC, Intel Xeon).", "relaxation with outer waters by B3LYP-D4 in C-PCM water, in PySCF (64 atoms): 1,663 s on 32 vCPUs (Intel Xeon).", "def2-TZVPD single points in PySCF, in three functionals in SMD water (64 atoms): 2,185 s on 60 vCPUs (AMD EPYC)."]}